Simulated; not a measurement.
{"formula": "YVPd6", "space_group": "P4/mmm", "property": "magnetic ground state among collinear orders", "method": {"name": "r²SCAN", "program": "dft", "known_error": "On metals of V to Ni other than oxides and halides in our tests, it told rightly whether a magnet has a net moment or is an antiferromagnet in 82 of 96, made strong magnets' net moments 14% too large on average, and gave moments to 13 of 22 that have no magnetic order. Its competing phases and elements may have used any of our builds. Put on one zero, their energies agreed within 0.13 meV per atom in nine of ten, but about one magnetic run in fifty ended in another state."}, "notes": ["The moments are spins alone, and a site's is that within a sphere whose radius is about 0.4 of its atom's shortest bond.", "Plain r²SCAN's moments in the antiferromagnetic metals that we tested were about right where the measured ones are large, but 1 to 2 μB too high where those are about 2 μB or less. Plain r²SCAN also gives moments, small or large, to many metals that have no magnetic order."], "caution": "Some of these results are doubtful; see the notes after them.", "values": {"magnetic_order": "antiferromagnetic", "kind_of_order_is_decided_in_this_method": true, "net_moment_μB_per_formula_unit": 0.0, "site_moments_μB": {"V": [1.69, -1.69]}, "list_of_orders": [{"order": "the ground state's order (spins opposed in all of the V–V pairs at 3.99 Å and all at 7.97 Å)", "energy_meV_per_magnetic_atom": -53}, {"order": "spins opposed in all of the V–V pairs at 3.99 Å and none at 7.97 Å", "energy_meV_per_magnetic_atom": -47}, {"order": "spins opposed in none of the V–V pairs at 3.99 Å and all at 7.97 Å", "energy_meV_per_magnetic_atom": -14.6}, {"order": "parallel spins", "energy_meV_per_magnetic_atom": 0}]}, "structure": {"cell": {"a": 3.988, "c": 7.972}, "sites": [["Y", "1a", 0, 0, 0], ["V", "1b", 0, 0, 0.5], ["Pd", "1c", 0.5, 0.5, 0], ["Pd", "1d", 0.5, 0.5, 0.5], ["Pd", "4i", 0, 0.5, 0.2676]], "relaxed_in": "r²SCAN", "starting_structure": "a calculated one from the Alexandria database"}, "ground_state": {"method": "r²SCAN", "program": "dft", "energy_above_hull_meV_per_atom": 13}, "notes_on_the_results": {"notes": ["By their coarse meshes of k-points, the list's energies can be several meV off.", "Spins are opposed in all of the V–V pairs at 3.99 Å and in none at 5.64 Å. The spins form alternating (111) layers, 2.7 Å apart.", "This is the lowest state found from seven collinear starts. The list's distances and energies, per V, are from rougher runs with fewer k-points, on the structure relaxed from parallel spins. With the full k-points, and relaxed only where that promised a gain, this state lies 42 meV per V below parallel spins. Relaxing this order promised next to no gain, so its structure is the one to which the parallel start relaxed. The list leaves out further states, from +10.8 up."]}}